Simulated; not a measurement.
{"formula": "La2Ni3Zn2", "space_group": "C2/m", "property": "relaxed structure and formation energy", "method": {"name": "r²SCAN", "program": "dft", "known_error": "On alloys and other crystals with few anions or none in our tests, it missed measured formation enthalpies by 0.05 eV per atom and volumes by 1.5% on average. Its competing phases and elements may have used any of our builds. Put on one zero, their energies agreed within 0.13 meV per atom in nine of ten, but about one magnetic run in fifty ended in another state."}, "notes": ["A learned potential took the relaxation's first steps, and DFT finished it. No distortion of lower symmetry was looked for, except any that an order of spins or orbitals brings, so the crystal may be unstable against one.", "The hull is built from a list of measured and predicted phases of these elements, in the same method. Most of those were relaxed by a learned potential and then loosely by DFT, which in a few left the potential's cell as it was.", "In our tests the cohesive energies of 22 transition metals missed by 0.4 eV per atom on average, and a compound carries its elements' errors in proportion.", "The states at the Fermi level are averaged over about 0.1 eV.", "A label such as Ni1 counts that element's sites, in the structure's order.", "The formation energy is relative to double hcp La, ferromagnetic fcc Ni and hcp Zn.", "Our list of phases has no other structure of this formula, so none was compared."], "structure": {"cell": {"a": 10.061, "b": 4.24, "c": 6.426, "beta": 111.34}, "sites": [["La", "4i", 0.3952, 0, 0.6765], ["Ni", "2a", 0, 0, 0], ["Ni", "4i", 0.0966, 0, 0.6913], ["Zn", "4i", 0.2659, 0, 0.1122]], "relaxed_in": "r²SCAN", "before_relaxation": {"source": "a calculated one from the Alexandria database", "space_group": "C2/m", "cell": {"a": 10.116, "b": 4.273, "c": 6.449, "beta": 110.44}, "sites": [["La", "4i", 0.3947, 0, 0.6761], ["Ni", "2a", 0, 0, 0], ["Ni", "4i", 0.0972, 0, 0.6873], ["Zn", "4i", 0.2682, 0, 0.1158]]}}, "values": {"formation_energy_eV_per_atom": -0.288, "energy_above_hull_meV_per_atom": 73, "cohesive_energy_eV_per_atom": 3.83, "band_gap_eV": 0.0, "states_at_fermi_level_per_eV_per_atom": 0.59, "unenhanced_sommerfeld_coefficient_mJ_per_K2_per_mol_of_atoms": 1.4, "density_g_per_cm3": 7.61, "volume_Å3_per_atom": 18.24, "magnetic_order": "none", "dimensions_of_bonding": 3, "is_polar": false, "nearest_neighbours_Å": {"Ni–Zn": 2.5, "Ni–Ni": 2.51, "La–Ni": 2.89}, "neighbours": {"La": "7 Ni at 2.89 to 3.20 Å, 5 Zn at 3.18 to 3.49 Å and 3 La (1 at 3.62 and 2 at 3.65 Å)", "Ni1": "2 Zn at 2.50 Å, 2 Ni at 2.51 Å and 4 La at 2.89 Å", "Ni2": "2 Ni at 2.51 and 2.52 Å, 3 Zn (2 at 2.59 and 1 at 2.62 Å) and 5 La (2 at 2.91, 1 at 3.04 and 2 at 3.20 Å)", "Zn": "4 Ni (1 at 2.50, 2 at 2.59 and 1 at 2.62 Å), 2 Zn at 2.52 Å and 5 La at 3.18 to 3.49 Å [2 more Ni at 3.43 Å]"}, "lowest_mixture_of_other_formulas": [{"formula": "La3Ni4Zn2", "space_group": "C2/m", "share_of_atoms": 0.429, "formation_energy_eV_per_atom": -0.342, "structure_is_from": "OQMD"}, {"formula": "LaNi2Zn", "space_group": "R-3m", "share_of_atoms": 0.381, "formation_energy_eV_per_atom": -0.358, "structure_is_from": "OQMD"}, {"formula": "LaNiZn2", "space_group": "Cmcm", "share_of_atoms": 0.191, "formation_energy_eV_per_atom": -0.406, "structure_is_by_analogy": true}], "energy_above_that_mixture_meV_per_atom": 73}, "notes_on_the_results": {"notes": ["No lower state came from starting with parallel or opposed spins."]}, "run_times": {"relaxation_and_ground_state": ["The learned potential PET-OMat, first guess at the structure, which DFT may not use (7 atoms): 9 s on 4 vCPUs (AMD EPYC).", "r²SCAN single point, 8 runs (7 atoms): from 16 s (72 k-points, spin-polarised) to 67 s (288 k-points, spin-polarised, light settings) on 4 vCPUs (Intel Xeon), summing to 4.4 min.", "r²SCAN single point, 4 runs: from 13 s to 17 s (both of those: 14 atoms, 144 k-points, spin-polarised, light settings) on 16 vCPUs (Intel Xeon), summing to 60 s.", "r²SCAN relaxation (7 atoms, 288 k-points, 6 steps): 13 s on 16 vCPUs (Intel Xeon).", "r²SCAN single point with band energies (7 atoms, 392 k-points, bands at 482 k-points): 15 s on 16 vCPUs (Intel Xeon).", "Together these used 42 vCPU-minutes."]}}